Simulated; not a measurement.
{"formula": "La2Ir3AuSb4", "space_group": "P-4m2", "property": "orbital make-up of the electronic states", "method": {"name": "r²SCAN, with Löwdin's projections of the states", "program": "our DFT code", "known_error": "In our tests on 61 crystals, our DFT code and VASP agreed within 0.05 eV on a centre and 1 point on a share nine times in ten, but another choice of orbitals often changes a share by 10 to 60% of itself, and typically moves a centre by 0.1 eV, or by 0.3 for an early metal's d and 0.7 for a metal's p."}, "notes": ["Our DFT code projects the states on free atoms' orbitals, made orthogonal by Löwdin's method, and our own script averages over energy, so counts and shares are approximate.", "A shell's centre is the mean energy of the middle 80% of its filled states, over all its element's atoms, and its marks are the means around their 10% and 90% points. Its count includes its share of the bonds, so a formally empty shell has one too.", "Energies are from the Fermi level, and states are counted down to −12 eV, or −17 for La 5d, Sb 5s and Sb 5p. A shell may have gaps between its marks, so its centre is a mean and needn't be a level. Weight in a distant band can pull a mark far out, and the centre too.", "Densities of states are of both spins, and are converged to about 5%, except beside narrow peaks and in dips. Those at the Fermi level are averaged over about 0.1 eV, so beside a steep edge they take in its tail.", "The rest of the states lies in shells that aren't named, such as most elements' outer s, or in no orbital, as between the atoms. Most metals' empty p shells aren't projected on, so their neighbours' counts and shares take in part of that weight.", "The d shell of La is wide enough to take in part of the neighbours' states, so its weight in the filled states and at the Fermi level can be too high.", "The f shell of La is empty in the free atom, so its count is mixed in from other states, and its weight in the filled states and at the Fermi level depends much on the projection.", "These states are calculated without spin–orbit coupling, which would split Au 5d, Ir 5d and Sb 5p."], "values": {"filled_shells": {"La 5d": {"electrons_per_atom": 2.2, "centre_eV": -2.59, "lower_mark_eV": null, "upper_mark_eV": -0.4}, "La 4f": {"electrons_per_atom": 0.2, "centre_eV": -1.67, "lower_mark_eV": -5.1, "upper_mark_eV": -0.2}, "Ir 5d": {"electrons_per_atom": 8.2, "centre_eV": -2.8, "lower_mark_eV": -5.1, "upper_mark_eV": -1.0}, "Au 5d": {"electrons_per_atom": 9.6, "centre_eV": -5.36, "lower_mark_eV": -6.3, "upper_mark_eV": -3.4}, "Sb 5s": {"electrons_per_atom": 1.5, "centre_eV": -10.37, "lower_mark_eV": -11.7, "upper_mark_eV": -5.0}, "Sb 5p": {"electrons_per_atom": 3.3, "centre_eV": -4.17, "lower_mark_eV": -6.6, "upper_mark_eV": -1.0}}, "states_at_the_fermi_level_per_eV_per_atom": 0.42, "mean_states_per_eV_per_atom_in_ranges_from_the_fermi_level": {"−1.5 to 0 eV": 0.64, "−0.3 to 0 eV": 0.51, "0 to 0.3 eV": 0.4, "0 to 1.5 eV": 0.35}, "shares_at_the_fermi_level_percent": {"Ir 5d": 31, "La 5d": 24, "Sb 5p": 23, "La 4f": 5, "Sb 5s": 4, "Au 5d": 2, "the rest": 10}, "states_at_the_fermi_level_per_eV_per_atom_of_its_element": {"La 5d": 0.5, "La 4f": 0.11, "Ir 5d": 0.43, "Au 5d": 0.095, "Sb 5s": 0.044, "Sb 5p": 0.24}}, "structure": {"cell": {"a": 4.659, "c": 10.386}, "sites": [["La", "2g", 0, 0.5, 0.2478], ["Ir", "1a", 0, 0, 0], ["Ir", "2g", 0, 0.5, 0.6153], ["Au", "1b", 0.5, 0.5, 0], ["Sb", "1c", 0.5, 0.5, 0.5], ["Sb", "1d", 0, 0, 0.5], ["Sb", "2g", 0, 0.5, 0.8643]], "relaxed_in": "r²SCAN", "starting_structure": "a calculated one from the Alexandria database"}, "ground_state": {"method": "r²SCAN", "program": "our DFT code", "energy_above_hull_meV_per_atom": 60, "magnetic_order": "none"}, "notes_on_the_results": {"notes": ["Part of La 5d lies far down, among the s bands, which pull its lower mark down to −8.1 eV, so that isn't given as a value.", "Within 1.5 eV of the Fermi level the density of states, per eV and atom and averaged over about 0.1 eV, is highest (0.86) at −1.00 eV. Within 1.5 eV of the Fermi level it is lowest (0.26) at +1.25 eV."]}, "run_times": {"this_property": ["Our DFT code, r²SCAN single point with density of states (10 atoms, 256 k-points, 1,372-point k-mesh for the density of states): 45 s on 16 vCPUs (AMD EPYC)."]}}